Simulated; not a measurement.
{"formula": "MgRuIr2Ga4", "space_group": "R-3m", "property": "plasma frequency and Fermi velocity", "method": {"name": "r²SCAN", "program": "The DFT code and BoltzTraP2 26.3.1", "known_error": "In our tests on 28 metals, its plasma frequencies missed the measured ones by 13% in the median and were mostly too high, most of all in the magnets Fe and FeSn, at 1.7 and 2.6 times the measured."}, "notes": ["BoltzTraP2 interpolated the bands from 512 irreducible k-points. The sums over the Fermi surface are at 300 K, without spin–orbit coupling. The plasma frequency is Drude's, unscreened. All electrons are taken to have one mean free path λ, which isn't calculated. Correlations that make electrons heavier are left out."], "structure": {"cell": {"a": 4.296, "c": 21.36}, "sites": [["Mg", "3a", 0, 0, 0], ["Ru", "3b", 0, 0, 0.5], ["Ir", "6c", 0, 0, 0.2536], ["Ga", "6c", 0, 0, 0.1305], ["Ga", "6c", 0, 0, 0.3795]], "relaxed_in": "r²SCAN", "starting_structure": "a calculated one from the Alexandria database"}, "values": {"plasma_frequency_eV": 4.82, "rms_fermi_velocity_1e5_m_per_s": 6.94, "resistivity_times_mean_free_path_1e-16_ohm_m2": 15.2, "lowest_plasma_frequency_eV": 3.07, "highest_plasma_frequency_eV": 5.49, "resistivity_times_mean_free_path_along_best_axis_1e-16_ohm_m2": 11.6, "resistivity_times_mean_free_path_along_worst_axis_1e-16_ohm_m2": 41.9}, "ground_state": {"method": "r²SCAN", "program": "dft", "energy_above_hull_meV_per_atom": 105, "magnetic_order": "none"}, "notes_on_the_results": {"notes": ["The plasma frequency is 5.49 eV in the ab plane and 3.07 along c, with a root mean square of 4.82. On their own k-mesh, these sums have 0.26 states per eV and atom at the Fermi level.", "The resistivity times λ is 11.6 × 10⁻¹⁶ Ω m² in the ab plane and 41.9 along c, with a harmonic mean of 15.2."]}, "run_times": {"this_property": ["r²SCAN single point with band energies (8 atoms, 500 k-points, bands at 98 k-points): 21 s on 4 vCPUs (Intel Xeon).", "r²SCAN single point with band energies, 4 runs (8 atoms, 500 k-points): from 8 s (bands at 512 k-points) to 19 s (bands at 320 k-points) on 16 vCPUs, summing to 48 s.", "BoltzTraP2, band interpolation and Boltzmann transport, 3 runs (8 atoms, 4 bands): from 6 s (208 irreducible k-points) to 7 s (512 irreducible k-points) on 4 vCPUs (Intel Xeon), summing to 20 s.", "Together these used 16 vCPU-minutes."]}}